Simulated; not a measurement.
{"formula": "In3SnBi4", "space_group": "C2/m", "property": "orbital make-up of the electronic states", "method": {"name": "r²SCAN+rVV10, with Löwdin's projections of the states", "program": "our DFT code", "known_error": "In our tests on 61 crystals, our DFT code and VASP agreed within 0.05 eV on a centre and 1 point on a share nine times in ten, but another choice of orbitals often changes a share by 10 to 60% of itself, and typically moves a centre by 0.1 eV, or by 0.3 for an early metal's d and 0.7 for a metal's p."}, "notes": ["Our DFT code projects the states on free atoms' orbitals, made orthogonal by Löwdin's method, and our own script averages over energy, so counts and shares are approximate.", "A shell's centre is the mean energy of the middle 80% of its filled states, over all its element's atoms, and its marks are the means around their 10% and 90% points. Its count includes its share of the bonds, so a formally empty shell has one too.", "Energies are from the Fermi level, and states are counted down to −17 eV. A shell may have gaps between its marks, so its centre is a mean and needn't be a level. Weight in a distant band can pull a mark far out, and the centre too.", "Densities of states are of both spins, and are converged to about 5%, except beside narrow peaks and in dips. Those at the Fermi level are averaged over about 0.1 eV, so beside a steep edge they take in its tail.", "The rest of the states lies in shells that aren't named, such as most elements' outer s, or in no orbital, as between the atoms.", "These states are calculated without spin–orbit coupling, which would split Bi 6p, In 5p and Sn 5p."], "caution": "The crystal's structure or ground state is in some doubt; see the notes after the results.", "values": {"filled_shells": {"In 5s": {"electrons_per_atom": 1.3, "centre_eV": -4.9, "lower_mark_eV": -8.3, "upper_mark_eV": -1.1}, "In 5p": {"electrons_per_atom": 1.8, "centre_eV": null, "lower_mark_eV": null, "upper_mark_eV": -0.6}, "Sn 5s": {"electrons_per_atom": 1.6, "centre_eV": -6.66, "lower_mark_eV": -9.2, "upper_mark_eV": -1.9}, "Sn 5p": {"electrons_per_atom": 2.4, "centre_eV": -2.95, "lower_mark_eV": null, "upper_mark_eV": -0.6}, "Bi 6s": {"electrons_per_atom": 1.8, "centre_eV": -10.73, "lower_mark_eV": -12.4, "upper_mark_eV": -5.0}, "Bi 6p": {"electrons_per_atom": 3.0, "centre_eV": -2.72, "lower_mark_eV": -6.7, "upper_mark_eV": -0.6}}, "states_at_the_fermi_level_per_eV_per_atom": 0.47, "mean_states_per_eV_per_atom_in_ranges_from_the_fermi_level": {"−1.5 to 0 eV": 0.51, "−0.3 to 0 eV": 0.51, "0 to 0.3 eV": 0.53, "0 to 1.5 eV": 0.48}, "shares_at_the_fermi_level_percent": {"Bi 6p": 54, "In 5p": 19, "In 5s": 10, "Sn 5p": 9, "Bi 6s": 3, "Sn 5s": 2, "the rest": 3}, "states_at_the_fermi_level_per_eV_per_atom_of_its_element": {"In 5s": 0.12, "In 5p": 0.24, "Sn 5s": 0.089, "Sn 5p": 0.34, "Bi 6s": 0.031, "Bi 6p": 0.5}}, "structure": {"cell": {"a": 23.771, "b": 4.503, "c": 4.556, "beta": 99.31}, "sites": [["In", "2a", 0, 0, 0], ["In", "4i", 0.2494, 0, 0.2686], ["Sn", "2d", 0, 0.5, 0.5], ["Bi", "4i", 0.1004, 0, 0.6103], ["Bi", "4i", 0.345, 0, 0.8873]], "relaxed_in": "r²SCAN+rVV10", "starting_structure": "a calculated one from the Alexandria database"}, "ground_state": {"method": "r²SCAN+rVV10", "program": "our DFT code", "energy_above_hull_meV_per_atom": 119, "magnetic_order": "none"}, "notes_on_the_results": {"notes": ["Part of In 5p lies far down, among the s bands, which pull its lower mark down to −11.3 eV, and can pull its centre too, which comes out at −3.96 eV, so neither is given as a value.", "Part of Sn 5p lies far down, among the s bands, which pull its lower mark down to −8.3 eV, so that isn't given as a value.", "Within 1.5 eV of the Fermi level the density of states, per eV and atom and averaged over about 0.1 eV, is highest (0.59) at +0.60 eV. Within 1.5 eV of the Fermi level it is lowest (0.40) at +1.30 eV.", "The remaining notes are on the crystal's structure and ground state.", "The crystal's relaxation moved far from the starting structure."]}, "run_times": {"this_property": ["Our DFT code, r²SCAN+rVV10 single point with density of states (8 atoms, 8×8×8 k-mesh, 15×15×15 k-mesh for the density of states): 2.9 min on 16 vCPUs (Intel Xeon)."]}}